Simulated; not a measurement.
{"property": "adsorption energy", "adsorbate": "MeCHO", "adsorbate_name": "acetaldehyde", "adsorbate_formula": "C2H4O", "surface": "bare Mo(110)", "series": ["Adsorption of aldehydes and ketones on bare Mo(110), changing the groups on the carbonyl", "Adsorption of MeCHO on the close-packed faces of bare metals, changing the metal", "Adsorption of MeCHO on the metals, nitrides and oxides that meet in selective deposition, changing the surface"], "definition": "The energy of the slab with one adsorbate, less those of the relaxed clean slab and the free adsorbate, so that a negative one means binding. It has no zero-point, thermal or spin–orbit term.", "method": "Plane-wave PAW DFT, with a dipole correction and Gaussian smearing of 0.2 eV, extrapolated to none. r²SCAN+rVV10 relaxed the slabs at a cutoff of 570 eV with a Γ-centred 3×3 mesh. rev-vdW-DF2 and vdW-DF2 each relaxed the lowest structure and its references again, with no search of its own (so a looser form may be lower in it) and with the slab scaled to its own lattice, at 510 eV (570 for vdW-DF2). The free adsorbate is in a box, at Γ with 0.01 eV of smearing. The DFT code's cutoffs are the middle of a smooth edge, and its single points have its search for lower electronic states. The slab's runs have no spin.", "slab": "The slab was cut from the bulk crystal, with 4 atomic layers. The lowest 2 are held at the bulk's places. Its cell has 64 Mo, and one adsorbate on one side, which is 0.89 per nm².", "search": "The learned potential PET-MAD with D3 and another learned potential proposed poses from 240 starts and 48 further moves. DFT took a few steps in 10 trials, and went on to relax 3. The search was for the whole molecule, and didn't look for its reactions, whose products may lie much lower. Starts were put in contact, so a barrier may lie between the gas and a structure here.", "known_errors": "Against 16 measured energies of NH₃ and small organic molecules on Cu, Ag, Au and Pt, r²SCAN+rVV10 failed our check. It missed them by 0.22 eV on average (31% of their mean), always binding too strongly, and changes between like cases by 0.22 eV (42%). The other methods' errors in the energies were 11% in rev-vdW-DF2, 34% in vdW-DF2 and 55% in RPBE (4 cases). Against the RPA on its own structures, on Cu, Ru, Mo and TiN, r²SCAN+rVV10 bound molecules more strongly by 0.42 eV on average (44%, in 38 cases), and atoms and radicals by 0.45 eV (12%, in 17). rev-vdW-DF2 did so by 21% and 13%. In 70 random cases, two searches that were at least as thorough as this one differed by over 0.05 eV in five (by up to 1.2 eV, or about 50%), and in a sixth only one of them found a minimum with the molecule whole. So a lower structure is missed in a few per cent or more. In 25 cases, 1.3 to 2 times the area moved the energy by 0.02 eV on average (1%), and 0.19 at most. On ten metallic faces two more held layers moved CO's and O's energies by 0.06 eV on average (2%), and by 0.13 at most.", "adsorption_energy_eV": {"r²SCAN+rVV10": -2.41, "rev-vdW-DF2": -2.14, "vdW-DF2": -1.38}, "agreement": "The 3 functionals agree on the sign. They span 1.03 eV, or 43% of r²SCAN+rVV10's value.", "log10_of_the_desorption_rate_per_s": {"about": "Only an estimate, which takes the binding energy for the barrier. Its prefactor of 1e16 per second is assumed, and could be off by two or three powers of ten. Each 0.1 eV of error in the energy is about another, and r²SCAN+rVV10 mostly binds too strongly, so the true rate is probably higher, and may lie outside the range. A reaction may come first.", "150 °C": {"r²SCAN+rVV10": -13, "range_over_the_functionals": [-13, 0]}, "300 °C": {"r²SCAN+rVV10": -5, "range_over_the_functionals": [-5, 4]}}, "in_r²SCAN+rVV10": {"geometry": {"about": "A bond here is a distance within 0.4 Å of the sum of two covalent radii, or 0.3 Å with H.", "binding": "Its O is bonded to 2 Mo of the surface; 1 of its C is bonded to 2 Mo of the surface; 1 of its H is bonded to 1 Mo of the surface.", "bonds_to_the_surface": {"adsorbate O (which had bonds to 1 C) to surface Mo": {"ang": [2.08, 2.19], "bond_index_ICOBI": [0.42, 0.35]}, "adsorbate C (which had bonds to 1 C, 1 H and 1 O) to surface Mo": {"ang": [2.32, 2.47], "bond_index_ICOBI": [0.3, 0.33]}, "adsorbate H (which had bonds to 1 C) to surface Mo": {"ang": [1.98], "bond_index_ICOBI": [0.09]}}, "height_of_its_lowest_O_over_the_outermost_Mo_ang": 1.65, "its_most_changed_bonds_free_and_adsorbed_ang": {"C–O": [[1.203, 1.432]], "C–H": [[1.114, 1.161], [1.087, 1.095], [1.093, 1.09], [1.093, 1.092]], "C–C": [[1.495, 1.518]]}, "angles_free_and_adsorbed_deg": {"at its bonded C": [[115.0, 120.3, 124.7], [103.4, 105.5, 111.3]]}, "largest_move_in_the_slab_but_for_H_ang": {"Mo": 0.1}, "shortest_distance_to_its_periodic_images_ang": 8.11}, "parts_of_the_energy_eV": {"straining_the_slab": 0.16, "straining_the_adsorbate": 2.81, "joining_the_two_in_those_shapes": -5.38}, "rVV10's_term_within_the_whole_eV": -0.34, "bader_charges_e": {"net_on_the_adsorbate's_atoms": -1.02, "at_its_closest_bonds_before_and_after": {"adsorbate O (which had bonds to 1 C)": [-1.17, -1.11], "adsorbate H (which had bonds to 1 C)": [0.0, -0.06], "adsorbate C (which had bonds to 1 C, 1 H and 1 O)": [1.09, 0.06], "surface Mo": [-0.07, 0.32]}}, "dipole_of_the_free_adsorbate_debye": 2.85, "work_function_clean_and_covered_eV": [4.74, 4.38], "d_band_centre_of_the_clean_site_from_the_fermi_level_eV": {"Mo": -0.22}, "other_relaxed_structures": [{"binding": "Its O is bonded to 2 Mo of the surface; 1 of its C is bonded to 2 Mo of the surface; 2 of its H are each bonded to 1 Mo of the surface; 1 of its C is bonded to 1 Mo of the surface.", "closest_bonds": ["adsorbate O (which had bonds to 1 C) to surface Mo, 2.08 Å", "adsorbate C (which had bonds to 1 C, 1 H and 1 O) to surface Mo, 2.26 Å"], "energy_from_the_same_zero_eV": -2.39}, {"binding": "1 of its C is bonded to 2 Mo of the surface; its O is bonded to 3 Mo of the surface; 1 of its H is bonded to 1 Mo of the surface.", "closest_bonds": ["adsorbate C (which had bonds to 1 C, 1 H and 1 O) to surface Mo, 2.15 Å", "adsorbate O (which had bonds to 1 C) to surface Mo, 2.10 Å"], "energy_from_the_same_zero_eV": -2.34}], "structure": {"about": "In Å, from the slab's nearest atom, with z along the outward normal.", "cell_ang": [[10.891, 0.0, 0.0], [-3.63, 10.268, 0.0], [0.0, 0.0, 28.0]], "adsorbate": ["C 1.92 0.80 3.06", "C 1.12 0.98 1.78", "O 0.61 2.31 1.67", "H 1.29 0.99 3.93", "H 2.76 1.50 3.08", "H 2.31 -0.22 3.12", "H 0.19 0.30 1.95"], "nearest_atoms_of_the_slab": ["Mo 0.00 0.00 0.00", "Mo 1.88 2.65 0.06", "Mo -0.88 2.69 0.10", "Mo 2.69 0.12 0.08", "Mo 0.93 5.26 -0.02", "Mo -2.71 0.08 0.01", "Mo 0.94 -2.51 0.00", "Mo 4.55 2.64 0.01", "Mo 0.93 1.37 -2.12", "Mo -1.81 -2.50 0.00"]}}, "as_the_other_functionals_relaxed_it": {"rev-vdW-DF2": {"lattice_longer_by_percent": 0.1, "bond_from_its_O_to_Mo_ang": 2.08}, "vdW-DF2": {"lattice_longer_by_percent": 2.7, "bond_from_its_O_to_Mo_ang": 2.12}}, "orbital_levels_from_the_vacuum_eV": {"about": "An empty level within 1.2 eV of the vacuum is left out.", "r²SCAN+rVV10": {"free_adsorbate": {"highest_filled": -6.19, "lowest_empty": -1.66}}}, "runs_below": "They are those on the slab with its adsorbate, and any that ran out of memory. The references' had like inputs, and are left out with their warnings. The first steps were stopped after six on purpose, which the DFT code can call a failure.", "run_times": ["relaxations with a learned potential, and not DFT (71 atoms): 24 s on one shared H100.", "search for poses with the learned potential PET-MAD-S 1.6.0 and D3 (71 atoms): 702 s on 16 vCPUs (AMD EPYC).", "r²SCAN+rVV10 first steps from several poses in the DFT code, 3 runs (71 atoms): 664 to 2,141 s each on 8 vCPUs (AMD EPYC).", "r²SCAN+rVV10 relaxation (71 atoms): 455 s on 8 vCPUs (AMD EPYC).", "run in the DFT code that needed more memory, 2 runs: 310 to 382 s each on 8 vCPUs (AMD EPYC).", "r²SCAN+rVV10 single point (71 atoms): 290 s on 16 vCPUs (AMD EPYC).", "r²SCAN+rVV10 single point, 2 runs (71 atoms): 301 to 372 s each on 8 vCPUs (AMD EPYC).", "rev-vdW-DF2 relaxation (71 atoms): 256 s on 8 vCPUs (AMD EPYC).", "rev-vdW-DF2 single point (71 atoms): 84 s on 8 vCPUs (AMD EPYC).", "vdW-DF2 relaxation (71 atoms): 432 s on 8 vCPUs (AMD EPYC).", "vdW-DF2 single point (71 atoms): 106 s on 16 vCPUs (AMD EPYC)."]}